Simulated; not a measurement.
{"formula": "BaCaAsH", "space_group": "P6_3mc", "property": "Bader charges", "method": {"name": "r²SCAN+rVV10, with Bader's analysis of the density", "program": "our DFT code", "known_error": "In our tests on over 100 crystals, our DFT code's and VASP's mean charges of an element differed by 0.01 e in the median, and by about 0.3 e at most, in perchlorates, where our DFT code's match a calculation with all the electrons."}, "notes": ["A Bader charge is not an oxidation state: in a salt it's usually smaller, and in an alloy it also counts how the atoms share the space.", "Our own script averages the atoms' charges, and gives any maximum of the density on a bond between two like atoms of a non-metal or metalloid to those atoms.", "The remaining notes are on the crystal's structure and ground state.", "The gap in r²SCAN+rVV10 is typically 20 to 30% too narrow, by our tests."], "structure": {"cell": {"a": 4.846, "c": 10.98}, "sites": [["Ba", "2b", "1/3", "2/3", 0], ["Ca", "2a", 0, 0, 0.2447], ["As", "2b", "1/3", "2/3", 0.6844], ["H", "2a", 0, 0, 0.4522]], "relaxed_in": "r²SCAN+rVV10", "starting_structure": "a calculated one from the Alexandria database"}, "values": {"mean_charges_e": {"Ba": 1.36, "Ca": 1.41, "As": -2.0, "H": -0.77}, "mean_basin_volumes_Å3": {"Ba": 30.3, "Ca": 15.9, "As": 49.3, "H": 16.1}}, "ground_state": {"method": "r²SCAN+rVV10", "program": "our DFT code", "energy_above_hull_meV_per_atom": 40, "magnetic_order": "none"}, "run_times": {"this_property": ["Our DFT code, r²SCAN+rVV10 single point with Bader charges (8 atoms, 256 k-points): 19 s on 4 vCPUs (Intel Xeon)."]}}